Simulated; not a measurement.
{"formula": "BaSrCu2Se2F2", "space_group": "P4mm", "property": "point defect", "of": {"defect": "Sr vacancy"}, "method": {"name": "HSE06 supercell at one k-point, with the atoms held where r²SCAN left them after a search in PBEsol, and corrected for its size", "program": "VASP 6.6.1, with our DFT code for the band gap and the permittivities, and pydefect 0.10.1 for the correction"}, "notes": ["Charges from +2 to −2 were calculated, in a supercell of 64 atoms whose images lie 11.7 Å apart. There, at one mean-value k-point, away from Γ, VASP relaxed 13 defect structures with PBEsol, and then, with r²SCAN, the best at each charge that the defect held. A relaxation stops, often at its first step in the second functional, once it is predicted to gain under 4 meV more in the first or 8 meV in the second, and that gain is counted. One that runs out of steps may have up to 50 meV left. The size correction (after Kumagai and Oba) uses a static permittivity of 11.9 to 13.1 by axis.", "The remaining notes are on the crystal's structure and ground state.", "r²SCAN puts Cu's and Ag's filled d levels too high, so such a compound's gap is typically 0.6 to 1.1 eV too narrow, and can close."], "caution": "Some of these results are doubtful; see the notes after them.", "values": {"host_band_gap_eV": 2.53, "stable_charges": null, "transition_levels": [{"charges": "0/-1", "above_valence_band_eV": null, "below_conduction_band_eV": null}, {"charges": "-1/-2", "above_valence_band_eV": null, "below_conduction_band_eV": null}]}, "structure": {"cell": {"a": 4.134, "c": 9.022}, "sites": [["Ba", "1a", 0, 0, 0], ["Sr", "1b", 0.5, 0.5, 0.3323], ["Cu", "2c", 0.5, 0, 0.659], ["Se", "1a", 0, 0, 0.501], ["Se", "1b", 0.5, 0.5, 0.8199], ["F", "2c", 0.5, 0, 0.1803]], "relaxed_in": "r²SCAN", "starting_structure": "a calculated one from the Open Quantum Materials Database"}, "ground_state": {"method": "r²SCAN", "program": "our DFT code", "energy_above_hull_meV_per_atom": 6, "magnetic_order": "none"}, "notes_on_the_results": {"notes": ["VASP then ran HSE06 on two of the defect's structures and on the perfect cell, with the atoms held. Those are the states that were stable in r²SCAN or might become so, and the hybrid hasn't tested any other charge. The valence-band top is the perfect cell's highest level, moved by r²SCAN's step from its k-point to the true top, and the gap of 2.5 eV is HSE06's by our DFT code.", "As the Fermi level rises through the gap, the defect's charge seems to go from 0 to −1, then −2. (0/−1) isn't settled: at a charge of 0, a further hole may well be held like the one before it, but this method can't show by how much. (−1/−2) isn't settled: at a charge of −1, no state was found that holds its hole, but with a calculated band mass of 1.2 free-electron masses that would be bound too tightly for a hydrogen-like model. It isn't known whether the defect can turn positive.", "Counting from the valence-band top, the study from r²SCAN's energies, in the same gap, has (0/−1) not settled; (−1/−2) not settled. Not all of that study's levels are settled.", "At a charge of −2, its 4 nearest F (at first 2.48 Å away) move about 0.3 Å outwards.", "In HSE06 some of the charge is in a band at a charge of −1, so that state is left out.", "At a charge of 0 at least one starting structure didn't settle, or rearranged the whole cell, and is left out. At a charge of 0 or above, the vacancy's holes can bond the anions around it in many ways. So further starting structures brought those anions together, or moved one towards the empty site. The most promising new structures, if any, were also relaxed in r²SCAN, and count where it finds them clearly lower. A still lower one isn't ruled out.", "These further numbers aren't settled. A state at a charge of −1 isn't counted, since some of the charge is in a band. If it is counted, then by HSE06's own states, at −1 and −2, (−1/−2) lies 0.43 eV above the valence-band top. The energy of so spread a hole depends on the cell. At its one k-point, the perfect crystal's highest filled level lies 0.06 eV below the valence-band top, and the hole gains up to 0.11 eV by exchange with itself.", "HSE06 often makes so wide a gap too narrow, by a few tenths of an eV or, in the widest, by over 2 eV, so levels may lie further from one edge or both than is given, and one just inside the true gap may be missed."], "on_the_method": {"known_error": "This sort of defect wasn't checked systematically, but donors' levels deeper than 0.1 eV were 0.3 eV from measured ones on average, and anion vacancies' 0.5 eV."}}, "run_times": {"this_property": ["Our DFT code, r²SCAN single point (8 atoms, 64 k-points): 7 s on 4 vCPUs (Intel Xeon).", "Our DFT code, HSE06 single point (8 atoms, 64 k-points): 15 s on 16 vCPUs (AMD EPYC).", "Our DFT code, r²SCAN single point with band energies (8 atoms, 128 k-points, bands at 4 k-points): 12 s on 4 vCPUs (Intel Xeon).", "Our DFT code, r²SCAN DFPT Γ-point phonons, permittivity and Born charges with their ground state (8 atoms, 100 k-points, further k-points of its own for the field's response): 36 s on 16 vCPUs (AMD EPYC).", "pydefect, finite-size charge corrections, 8 runs: 1 to 2 s each on 4 vCPUs, summing to 15 s.", "Its runs, timed or not, include those on the perfect crystal, and the semilocal search for the defect's structures."]}}